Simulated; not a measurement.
{"formula": "GdPtP", "space_group": "P-6m2", "property": "pair of antisites", "of": {"defect": "Gd and Pt on each other's sites", "ends_as": "another defect, in which an exchanged atom lies far from the site that it was given", "charge": 0}, "method": {"name": "r²SCAN supercell, relaxed in a fixed cell", "program": "dft", "known_error": "It wasn't checked against measurement; in our tests larger cells changed it by up to 0.52 eV, and may change it by more where the two atoms aren't neighbours or leave their sites."}, "notes": ["Two nearby atoms of unlike elements, from among Gd and Pt, were exchanged in a ferromagnetic supercell of 48 atoms that repeats every 10.7 Å, and all atoms were relaxed in the fixed cell.", "The values leave out spin–orbit coupling.", "The remaining notes are on the crystal's structure and ground state.", "r²SCAN can choose the wrong magnetic order in a metal."], "structure": {"cell": {"a": 4.125, "c": 3.955}, "sites": [["Gd", "1a", 0, 0, 0], ["Pt", "1d", "1/3", "2/3", 0.5], ["P", "1f", "2/3", "1/3", 0.5]], "relaxed_in": "r²SCAN", "starting_structure": "a calculated one from the Materials Project"}, "values": {"energy_to_exchange_two_nearby_atoms_eV": 6.79}, "ground_state": {"method": "r²SCAN", "program": "dft", "energy_above_hull_meV_per_atom": 0, "magnetic_order": "ferromagnetic"}, "notes_on_the_results": {"notes": ["The cheapest pair that stays exchanged is Gd–Pt (5.16 Å), whose exchange takes 6.79 eV.", "The exchanged Pt ends 1.3 Å from the site that it was given, so the energy is that of what the swap turns into, and not of a plain pair of antisites. The distances that shorten by 0.4 Å or more, to under 3.6 Å, are 1 Gd–Pt from 3.96 to 2.85 Å, 2 Gd–Pt from 4.12 to 3.06 Å and 2 P–Pt from 3.10 to 2.36 Å. In all, 1 Pt and 1 Gd move by 0.8 to 1.3 Å.", "The exchanged atoms' moments: Gd +7.1 μB, against +7.1 on its own site. Each is counted in a sphere whose size follows the atom's shortest bond, so part of a change can come from that. It changes the crystal's net moment by −0.11 μB.", "A learned potential (PET-OMat) gave DFT its first guess, and found no other low minimum by pushing the atoms around this pair, leaving aside any in which it goes back. Gd–Pt (3.10 Å) doesn't count, since on relaxing one of the two atoms goes back to its own site. But the exchange of Gd–Pt (3.10 Å) then leaves another defect, with an atom of Pt 2.9 Å from the nearest Pt site. That takes only about 2.2 eV, on the relaxation's k-points and with no further check, so the crystal may disorder more easily than its swap suggests."]}, "run_times": {"this_property": ["The learned potential PET-OMat, relaxations of a supercell with an antisite pair, 2 runs (48 atoms, 1 defect position): 24 to 48 s each on 16 vCPUs (AMD EPYC).", "r²SCAN relaxation in a fixed cell, 3 runs (48 atoms, 16 k-points, spin-polarised): from 2.1 min (5 steps) to 5.6 min (17 steps) on 16 vCPUs (AMD EPYC), summing to 11 min.", "r²SCAN single point, 7 runs (48 atoms, spin-polarised): from 51 s (16 k-points) to 12 min (192 k-points) on 16 vCPUs (AMD EPYC), summing to 19 min.", "r²SCAN single point, 2 runs (3 atoms, spin-polarised): 11 s (256 k-points) and 45 s (3,072 k-points) on 4 vCPUs (AMD EPYC).", "Together these used 8.4 vCPU-hours.", "Its runs, timed or not, include those on the perfect crystal."]}}